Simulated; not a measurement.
{"formula": "HfZrPd6", "space_group": "P6_3/mmc", "property": "optical response and colour of a metal", "method": {"name": "r²SCAN", "program": "dft", "known_error": "In our tests on 21 metals, its reflectance near 633 nm missed the measured one by 4 percentage points in the median, but by 19 to 28 in copper, TiN and AuAl₂, and in an earlier test by 38 in VN."}, "notes": ["The spectrum is that of independent particles, without local fields or spin–orbit coupling. The free electrons' damping isn't calculated, but taken as 0.1 eV. The transitions between bands are smeared by 0.1 eV, and their lifetimes, which would smooth peaks and dips, are left out.", "A reflectance is a flat surface's at normal incidence, and the colour is that of its mirror reflection in daylight. They and ε are means over polarisations. The film is free-standing and has that mean ε, and the sunlight is AM1.5G. The sphere is far smaller than the wavelength, and a value for a range is a mean over photon energy.", "The lowest plasmon is taken as the first energy at which ε₁ rises through zero with an ε₂ under 2, or under 5 if that zero is sharp. The strongest peak of energy loss can lie far higher. Over 8 eV ε₁ often grazes zero, so the plasmon can be many eV wide, and another zero could have counted. Its energy hasn't been tested against measurement."], "values": {"unscreened_plasma_energy_of_free_electrons_eV": 2.87, "least_unscreened_plasma_energy_over_polarisations_eV": 2.7, "polarisation_of_plasmon_and_onset": "along c", "lowest_plasmon_eV": 9.65, "interband_onset_eV": null, "reflectance_percent": {"450 nm": 62, "550 nm": 60, "633 nm": 55, "650 nm": 55}, "permittivity_at_633_nm": {"ε1": 28, "ε2": 27}, "interband_ε2": {"0.5 eV": 9.5, "0.75 eV": 8.5, "1 eV": 13, "1.25 eV": 16, "1.5 eV": 18, "2 eV": 29, "3 eV": 24, "5 eV": 9.8}, "colour_CIELAB": {"L*": 81, "a*": -3, "b*": -3, "C*": 4}, "sunlight_absorbed_by_an_opaque_piece_percent": 46, "daylight_through_a_10_nm_film_percent": 10, "width_of_hyperbolic_range_eV": 0.0, "absorption_of_a_small_sphere_in_water_um2_per_um3": {"400 to 700 nm": 6.9, "700 to 1350 nm": 2.1}, "mean_interband_ε2_from_800_to_2500_nm": 13}, "structure": {"cell": {"a": 5.633, "c": 9.251}, "sites": [["Hf", "2c", "1/3", "2/3", 0.25], ["Zr", "2a", 0, 0, 0], ["Pd", "6g", 0.5, 0, 0], ["Pd", "6h", 0.8304, 0.6608, 0.25]], "relaxed_in": "r²SCAN", "starting_structure": "a calculated one, made by putting other elements into a structure from the Materials Project or the Crystallography Open Database and relaxing it with the learned potential PET-OMat"}, "ground_state": {"method": "r²SCAN", "program": "dft", "energy_above_hull_meV_per_atom": 0, "magnetic_order": "none"}, "notes_on_the_results": {"notes": ["The free electrons' plasma energy is 2.87 eV (2.7 across c and 3.2 along c). The plasmon is given for light polarised along c, where the crystal conducts best. That polarisation's ε₁ first rises through zero at 0.64 eV, but with an ε₂ of 16 that is too damped to count as a plasmon. The lowest zero that is sharp, or has little loss, is the plasmon at 9.65 eV.", "Up to 8 eV, the mean ε₂ of the transitions between bands has a local peak of 44 at 2.4 eV. For light polarised along c, the ε₂ of the transitions between bands is already over 1 at 0.3 eV, the lowest energy that is looked at, so no onset is given. A clear window, in which it stays under 1 just above the plasmon, is looked for only where the plasmon lies under 5 eV.", "The absorption of a small sphere of it in water has no strong, clear peak between 0.5 and 5 eV, but rises to 55 μm² per μm³ by 5 eV. The sphere's plasmon needs ε₁ near −3.5 and a small ε₂.", "From 3.81 eV to 4.12 eV, ε₁ is negative for one polarisation and positive for another, and that is the widest of several such stretches. But to count as hyperbolic it has to be larger in size than ε₂ in both, and no such range is 0.05 eV wide. Within that stretch it comes nearest at 4.00 eV, where ε is −5.9 + 15i across c and 1.2 + 16i along c."]}, "run_times": {"this_property": ["r²SCAN single point with independent-particle optics (16 atoms, 320 k-points, 304 bands, k·p interpolation between the k-points): 9.5 min on 4 vCPUs (Intel Xeon)."]}}